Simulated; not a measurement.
{"formula": "Zr2ZnAl", "space_group": "I4/mmm", "property": "optical response and colour of a metal", "method": {"name": "r²SCAN", "program": "dft", "known_error": "In our tests on 21 metals, its reflectance near 633 nm missed the measured one by 4 percentage points in the median, but by 19 to 28 in copper, TiN and AuAl₂, and in an earlier test by 38 in VN."}, "notes": ["The spectrum is that of independent particles, without local fields or spin–orbit coupling. The free electrons' damping isn't calculated, but taken as 0.1 eV. The transitions between bands are smeared by 0.1 eV, and their lifetimes, which would smooth peaks and dips, are left out.", "A reflectance is a flat surface's at normal incidence, and the colour is that of its mirror reflection in daylight. They and ε are means over polarisations. The film is free-standing and has that mean ε, and the sunlight is AM1.5G. The sphere is far smaller than the wavelength, and a value for a range is a mean over photon energy.", "The lowest plasmon is taken as the first energy at which ε₁ rises through zero with an ε₂ under 2, or under 5 if that zero is sharp. The strongest peak of energy loss can lie far higher. Over 8 eV ε₁ often grazes zero, so the plasmon can be many eV wide, and another zero could have counted. Its energy hasn't been tested against measurement."], "structure": {"cell": {"a": 4.335, "c": 8.003}, "sites": [["Zr", "4d", 0, 0.5, 0.25], ["Zn", "2a", 0, 0, 0], ["Al", "2b", 0, 0, 0.5]], "relaxed_in": "r²SCAN", "starting_structure": "a calculated one from the Alexandria database"}, "values": {"unscreened_plasma_energy_of_free_electrons_eV": 4.14, "least_unscreened_plasma_energy_over_polarisations_eV": 2.77, "polarisation_of_plasmon_and_onset": "across c", "lowest_plasmon_eV": 15.8, "interband_onset_eV": null, "reflectance_percent": {"450 nm": 48, "550 nm": 48, "633 nm": 52, "650 nm": 52}, "permittivity_at_633_nm": {"ε1": -0.47, "ε2": 17}, "interband_ε2": {"0.5 eV": 56, "0.75 eV": 51, "1 eV": 30, "1.25 eV": 21, "1.5 eV": 20, "2 eV": 16, "3 eV": 15, "5 eV": 8.9}, "plasmonic_quality_−ε1/ε2_at_633_nm": 0.03, "colour_CIELAB": {"L*": 75, "a*": 3, "b*": 1, "C*": 3}, "sunlight_absorbed_by_an_opaque_piece_percent": 43, "daylight_through_a_10_nm_film_percent": 29, "width_of_hyperbolic_range_eV": 0.0, "absorption_of_a_small_sphere_in_water_um2_per_um3": {"400 to 700 nm": 15, "700 to 1350 nm": 6.2}, "mean_interband_ε2_from_800_to_2500_nm": 34}, "ground_state": {"method": "r²SCAN", "program": "dft", "energy_above_hull_meV_per_atom": 68, "magnetic_order": "none"}, "notes_on_the_results": {"notes": ["The free electrons' plasma energy is 4.14 eV (4.7 across c and 2.8 along c). The plasmon is given for light polarised across c, where the crystal conducts best. That polarisation's ε₁ first rises through zero at 2.10 eV, but with an ε₂ of 15 that is too damped to count as a plasmon. The lowest zero that is sharp, or has little loss, is the plasmon at 15.80 eV.", "For light polarised across c, the ε₂ of the transitions between bands is already over 1 at 0.3 eV, the lowest energy that is looked at, so no onset is given. A clear window, in which it stays under 1 just above the plasmon, is looked for only where the plasmon lies under 5 eV.", "At 633 nm, by axis, ε is −1.1 + 16i across c and 0.74 + 19i along c.", "The absorption of a small sphere of it in water has no strong, clear peak between 0.5 and 5 eV, but rises to 58 μm² per μm³ by 5 eV. The sphere's plasmon needs ε₁ near −3.5 and a small ε₂.", "From 2.26 eV to 3.55 eV, ε₁ is negative for one polarisation and positive for another, and that is the widest of several such stretches. But to count as hyperbolic it has to be larger in size than ε₂ in both, and no such range is 0.05 eV wide. Within that stretch it comes nearest at 2.96 eV, where ε is 1.7 + 16i across c and −1.3 + 13i along c."]}, "run_times": {"this_property": ["r²SCAN single point with independent-particle optics (4 atoms, 800 k-points, 400-point k-mesh for the optics, 54 bands, k·p interpolation between the k-points): 46 s on 4 vCPUs (Intel Xeon)."]}}